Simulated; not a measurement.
{"formula": "TiAuGa", "space_group": "F-43m", "property": "Bader charges", "method": {"name": "r²SCAN, with Bader's analysis of the density", "program": "our DFT code", "known_error": "In our tests on over 100 crystals, our DFT code's and VASP's mean charges of an element differed by 0.01 e in the median, and by about 0.3 e at most, in perchlorates, where our DFT code's match a calculation with all the electrons."}, "notes": ["A Bader charge is not an oxidation state: in a salt it's usually smaller, and in an alloy it also counts how the atoms share the space.", "Our own script averages the atoms' charges, and gives any maximum of the density on a bond between two like atoms of a non-metal or metalloid to those atoms.", "The values leave out spin–orbit coupling.", "The remaining notes are on the crystal's structure and ground state.", "In an intermetallic compound, boride, carbide or silicide of a transition metal, the gap in r²SCAN can be too wide as well as too narrow.", "With spin–orbit coupling a gap in r²SCAN is usually too narrow, so it needn't be nearer the real one than the gap without."], "caution": "The crystal's structure or ground state is in some doubt; see the notes after the results.", "values": {"mean_charges_e": {"Ti": 1.55, "Au": -1.77, "Ga": 0.22}, "mean_basin_volumes_Å3": {"Ti": 11.1, "Au": 27.1, "Ga": 17.1}}, "structure": {"cell": {"a": 6.049}, "sites": [["Ti", "4a", 0, 0, 0], ["Au", "4c", 0.25, 0.25, 0.25], ["Ga", "4b", 0.5, 0.5, 0.5]], "relaxed_in": "r²SCAN", "starting_structure": "a calculated one from the Alexandria database"}, "ground_state": {"method": "r²SCAN", "program": "our DFT code", "energy_above_hull_meV_per_atom": 17, "magnetic_order": "none"}, "notes_on_the_results": {"notes": ["The remaining notes are on the crystal's structure and ground state.", "The crystal lies 17 meV per atom above another structure of this formula, one from our own calculations in space group P6_3mc."]}, "run_times": {"this_property": ["Our DFT code, r²SCAN single point with Bader charges (3 atoms, 9×9×9 k-mesh): 5 s on 4 vCPUs (AMD EPYC)."]}}